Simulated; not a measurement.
{"property": "binding energies and charge levels of a defect pair", "host": "bixbyite In₂O₃", "formula": "In2O3", "space_group": "Ia-3", "defect": "F on a site of O next to Hf on a site of In", "symbol": "F_O–Hf_In", "method": "The defects' values and the gaps are calculated by DFT, and not measured. The main ones are the hybrid HSE06's, with PBE0's and r²SCAN's beside them where those were obtained. The program is the DFT code, a plane-wave PAW code, at 420 eV, with one mean-value k-point in each supercell. In every functional the cell is held at r²SCAN's lattice, and the host's sites and the distances between them are r²SCAN's. At each charge r²SCAN relaxed many starts in the small cell (sites, bonds made or broken, spins and random moves), and the best of those in the main cell. HSE06 then relaxed the best few at the charges that might be stable, with further starts where a carrier might settle on one atom. PBE0, whose gap is wider, relaxed HSE06's lowest states again. Charged cells have Kumagai and Oba's correction (Phys. Rev. B 89, 195205), by our own code, with the static permittivity. Band edges are the perfect crystal's in the same functional, a hybrid's from a coarse mesh plus r²SCAN's change to a fine one, and they aren't shifted to the measured gap. As a check of the size, r²SCAN's lowest structures were relaxed again in the large cell. There is no spin–orbit coupling, dispersion term or vibrational energy. Each run's spin is collinear and fixed. Open shells with no net spin were tried only on dangling bonds in a covalent crystal, or where some moments had turned over by themselves. Holes on separate anions were mostly tried only with parallel spins, so their net spin is undecided.", "known_error": "Against 60 measured levels of pairs, most of them in Si and none a deep one in an oxide, this method's HSE06 missed by 0.09 eV on average and by at most 0.42, so close levels or spins may be in the wrong order, and 14 of the 60 came out metastable or at or beyond a band's edge. Against 18 measured binding energies HSE06 missed by 0.21 eV on average and by at most 0.74, nearly always binding too strongly. Other functionals' values weren't checked against measurements. Levels in wide-gap oxides and nitrides are probably less sure, since they move with the share of exact exchange. The large cell moved about 95% of r²SCAN's levels and bindings by 0.09 eV or less, though it tends to move a layered host's further. Searching 61 defects again, with three times the random moves, found a lower state in HSE06 for 5 of them, by 0.2 to 0.5 eV, and at 7 of 183 stable charges.", "definitions": "The two parts are nearest neighbours of their kinds of site, and an interstitial lies beside its partner or on an atom beside it. A binding energy is the separate parts' energy less the pair's, so it's positive where they attract. At a fixed charge the parts share it in the cheapest way that their counted states allow, which may leave a hole (h⁺) or an electron (e⁻) to the crystal. At a given Fermi level each has its own stable charge, and electrons come and go at that level. A neutral defect is the lowest of its neutral state and its charged ones with their carriers given to the crystal, at the band's edge or self-trapped. Each charge has the lowest sites, shape and spin that were found for it, so a level may join states on unlike sites. Levels are thermodynamic. Stable charges, structures and unlabelled values are HSE06's. A level at or just beyond an edge is of a localised state, and may lie inside the real gap, above all where HSE06's is too narrow. Another functional's values are for the same charges, from its own valence band, and may lie outside its own gap. They're left out where no such state was obtained in it, or its lowest isn't counted. A state isn't counted if a carrier has over 30% of its weight spread on the far half of the atoms, so shallow, hydrogen-like levels are missing, and such a donor or acceptor shows as charged across the gap. Nor is one in which the host breaks down at an extreme charge, by joining its anions with more holes than the parts bring or by further atoms leaving their sites, though most that have a milder charge's shape do count, as do most pairs with v_O at +2. Such states weren't searched in full. A state's energy is its cell's less the perfect cell's, with its electrons exchanged at the valence band's top and no reservoir for its atoms. Its nearest atoms are in Å from its middle. An atom's moment is the spin in its share of the cell, which can be a neighbour's dangling bond's. A small v is a vacancy.", "band_gap_eV": {"HSE06": 2.6, "PBE0": 3.3, "r2SCAN": 1.66}, "binding_energies": {"at_fixed_charge": [{"reaction": "F_O(+1) + Hf_In(+1) → F_O–Hf_In(+2)", "binding_eV": {"HSE06": -0.49, "PBE0": -0.49, "r2SCAN": -0.5, "r2SCAN_in_the_large_cell": -0.51}}], "by_fermi_level_in_HSE06": [{"fermi_level": "the host's own trapped hole's", "reaction": "F_O(+1) + Hf_In(+1) → F_O–Hf_In(+2)", "binding_eV": {"HSE06": -0.49}}, {"fermi_level": "mid-gap", "reaction": "F_O(+1) + Hf_In(+1) → F_O–Hf_In(+2)", "binding_eV": {"HSE06": -0.49}}, {"fermi_level": "the conduction band's bottom", "reaction": "F_O(+1) + Hf_In(+1) → F_O–Hf_In(+2)", "binding_eV": {"HSE06": -0.49}}], "between_neutral_defects_in_HSE06": {"binding_eV": {"HSE06": -0.49}, "with_their_carriers_in_the_crystal": ["F_O–Hf_In(+2)", "F_O(+1)", "Hf_In(+1)"]}, "further_apart_in_r2SCAN": {"charge": 2, "about": "Some pairings beyond nearest neighbours, on the nearest pair's kinds of site, each relaxed once at its spin, with no search. A negative energy means that it's bound more strongly.", "pairings": [{"sites_apart_Å": 3.83, "energy_above_the_nearest_pair_eV": {"r2SCAN": -0.14}}, {"sites_apart_Å": 4.03, "energy_above_the_nearest_pair_eV": {"r2SCAN": -0.21}}, {"sites_apart_Å": 4.28, "energy_above_the_nearest_pair_eV": {"r2SCAN": -0.23}}, {"sites_apart_Å": 4.3, "energy_above_the_nearest_pair_eV": {"r2SCAN": -0.23}}, {"sites_apart_Å": 4.31, "energy_above_the_nearest_pair_eV": {"r2SCAN": -0.17}}, {"sites_apart_Å": 4.34, "energy_above_the_nearest_pair_eV": {"r2SCAN": -0.15}}, {"sites_apart_Å": 4.78, "energy_above_the_nearest_pair_eV": {"r2SCAN": -0.2}}, {"sites_apart_Å": 4.98, "energy_above_the_nearest_pair_eV": {"r2SCAN": -0.22}}]}}, "stable_charges_in_HSE06": [2], "charge_transition_levels": [], "parts_alone": {"F_O": {"stable_charges_in_HSE06": [1], "charge_transition_levels": []}, "Hf_In": {"stable_charges_in_HSE06": [1], "charge_transition_levels": []}}, "states": [{"method": "HSE06", "charge": 2, "stable_for_fermi_levels_eV": [0.0, 2.6], "net_spin_μB": 0, "structure": "One Hf lies on a 6-fold site of In, with 5 O at 2.03 to 2.16 Å and 1 F at 2.14 Å. One F lies on a 4-fold site of O, with 1 Hf at 2.14 Å, 3 In at 2.35 to 2.49 Å and 5 O at 2.67 to 2.89 Å. Those two atoms are 2.14 Å apart.", "energy_eV": {"HSE06": -10371.855}, "of_which_Kumagai_Oba_correction_eV": 0.717, "nearest_atoms": ["Hf -0.44 0.54 0.81", "F 0.44 -0.54 -0.81", "O -1.27 1.51 -0.77", "O 0.89 1.98 1.44", "O -1.79 1.63 1.94", "O -1.65 -1.04 1.42", "O 1.03 -0.70 1.79", "In -0.39 -2.18 -2.27", "In 2.29 0.17 -2.29", "In 1.89 -2.16 0.41", "O 1.00 -1.11 -3.51", "O 3.24 -1.08 -0.78", "O 1.05 -3.35 -1.19"], "next_state_found": {"method": "HSE06", "higher_by_eV": {"HSE06": 0.12}, "net_spin_μB": 0, "structure": "One Hf lies on a 6-fold site of In, with 5 O at 2.01 to 2.17 Å and 1 F at 2.16 Å. One F lies on a 4-fold site of O, with 1 Hf at 2.16 Å, 3 In at 2.30 to 2.53 Å and 5 O at 2.67 to 2.90 Å. Those two atoms are 2.16 Å apart."}}], "search": {"charges_tried": [0, 1, 2], "r2SCAN_relaxations_in_the_small_cell": 166, "r2SCAN_relaxations_in_the_main_cell": 6, "HSE06_relaxations": 3}, "host_crystal": {"lattice": "relaxed in r²SCAN", "primitive_cell_Å": ["5.0785 5.0785 5.0785", "5.0785 -5.0785 -5.0785", "-5.0785 5.0785 -5.0785"], "atoms_Å": ["In 0.0000 0.0000 0.0000", "In 0.0000 5.0785 0.0000", "In 0.0000 0.0000 -5.0785", "In 5.0785 0.0000 0.0000", "In -2.1945 5.0785 -2.5393", "In 7.2731 0.0000 -2.5393", "In 2.1945 0.0000 -2.5393", "In 2.8840 5.0785 -2.5393", "In 2.5393 2.8840 0.0000", "In 2.5393 2.1945 -5.0785", "In 7.6178 2.1945 0.0000", "In -2.5393 2.8840 -5.0785", "In 0.0000 2.5393 -7.2731", "In 5.0785 2.5393 2.1945", "In 5.0785 2.5393 -2.8840", "In 0.0000 2.5393 -2.1945", "O 0.9685 1.4232 -3.7361", "O 4.1100 3.6553 -1.3424", "O -0.9685 3.6553 -3.7361", "O 6.0471 1.4232 -1.3424", "O 0.9685 8.7339 -1.3424", "O 4.1100 -3.6553 -3.7361", "O -0.9685 6.5017 -1.3424", "O 6.0471 -1.4232 -3.7361", "O 1.3424 6.0471 -3.6553", "O 3.7361 -0.9685 -1.4232", "O 1.3424 4.1100 -1.4232", "O 3.7361 0.9685 -3.6553", "O 3.7361 6.0471 3.6553", "O 1.3424 -0.9685 -8.7339", "O 3.7361 4.1100 1.4232", "O 1.3424 0.9685 -6.5017", "O 1.4232 6.4210 0.9685", "O 3.6553 -1.3424 -6.0471", "O 3.6553 6.4210 -0.9685", "O 1.4232 -1.3424 -4.1100", "O 3.6553 3.7361 -4.1100", "O 1.4232 1.3424 -0.9685", "O 1.4232 3.7361 -6.0471", "O 3.6553 1.3424 0.9685"], "static_permittivity_in_r2SCAN_xx_yy_zz": [10.5, 10.5, 10.5], "supercells": {"small": {"atoms": 80, "nearest_image_Å": 10.2}, "main": {"atoms": 160, "nearest_image_Å": 14.4, "matrix": [[-1, 1, 0], [-1, -1, -2], [-1, -2, -1]], "k_point": [-0.02, 0.52, -0.25]}, "large": {"atoms": 320, "nearest_image_Å": 17.6}}}, "notes_on_the_results": {"notes_with_values_in_HSE06_unless_they_name_another_method": ["In HSE06 the host traps a hole by itself, 0.11 eV from the band's edge, so a further one that a defect holds no more than 0.05 eV deeper isn't counted."]}, "run_times": ["search of many r²SCAN relaxations, four at a time, in the small cell, 7 runs (80 atoms): 310 to 1,857 s each on 16 vCPUs (AMD EPYC).", "r²SCAN relaxation, in the main cell, 15 runs: 64 to 140 s each on 8 vCPUs (AMD EPYC).", "HSE06 band edges, in the primitive cell (40 atoms): 15 s on 32 vCPUs (AMD EPYC).", "r²SCAN band edges, in the primitive cell, 2 runs (40 atoms): 7 to 12 s each on 32 vCPUs (AMD EPYC).", "HSE06 relaxation, in the main cell, 4 runs: 6 to 9 s each on one H100.", "r²SCAN relaxation, in the large cell: 54 s on 32 vCPUs (AMD EPYC).", "r²SCAN relaxation, in the large cell: 7 s on one H100.", "PBE0 relaxation, in the main cell, 2 runs: 7 s each on one H100.", "PBE0 band edges, in the primitive cell (40 atoms): 12 s on 32 vCPUs (AMD EPYC)."]}